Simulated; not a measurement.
{"title": "On bare rutile SnO₂(110), NbCl₅ converts the oxide: one Sn atom leaves with Cl ligands, and the rest of the reagent stays", "sort": "conversion", "process": "A model of a step in thermal atomic layer etching. Materials and reagents are varied systematically, so this pair needn't be a known or workable etch.", "surface": "bare rutile SnO₂(110). The reacting atom is one of the top Sn atoms, chosen for its low coordination. It starts with 5 O as neighbours.", "notation": "Each energy is that of its equation's right side less the left, so it's negative where energy is released. What isn't in square brackets is a gas.", "series": [{"series": "On oxides, NbCl₅ converts the oxide: a metal atom leaves with Cl ligands, and the rest of the reagent stays", "what_changes": "the surface", "here": "bare rutile SnO₂(110)"}, {"series": "On the (110) face of a rutile dioxide, NbCl₅ converts the oxide: a metal atom leaves with Cl ligands, and the rest of the reagent stays", "what_changes": "the compound", "here": "SnO₂"}, {"series": "On bare rutile SnO₂(110), a reagent converts the oxide: one Sn atom leaves with Cl ligands, and the rest of the reagent stays", "what_changes": "the reagent", "here": "NbCl₅"}], "method": {"slab": "The slab was cut from the bulk crystal, with 4 trilayers, of which the lowest 2 are held. Its back is bare and relaxed. For this record DFT relaxed all but the 72 held atoms of the slab's 144 (Sn₄₈O₉₆), in a periodic cell of 11.71 by 11.71 Å at 70° (1.29 nm²) that is 32.5 Å high.", "dft": "Plane-wave PAW DFT in our DFT code, with a cutoff of 570 eV (around which the plane waves fade out), the Γ point alone, Gaussian smearing of 0.02 eV and a dipole correction. Each gas is one molecule in a box, at the same cutoff. Structures were converged on r²SCAN+rVV10's own forces, to 0.03 eV/Å unless a doubt says otherwise, by our optimiser, in which a learned potential only chooses the next point. Each energy is then a single point with a search for lower electronic states, magnetic ones included. The values in HSE06-D3(BJ), rev-vdW-DF2, RPBE and ωB97M-V are such single points on r²SCAN+rVV10's structures, and not those methods' own minima or saddles. RPBE has no dispersion term, so can put a state that dispersion binds, as it does a large adsorbed molecule, far too high.", "search": "Each changed surface was searched with the potential PET-MAD-S 1.6, learned from r²SCAN without spin, with D3(BJ) added, in 576 relaxations from random starts, short hot dynamics, ligands placed anew and hops of anions. Only forms in which every ligand is whole and bonded to some metal atom or the new centre, and no other metal atom has moved by over 1.6 Å, were counted. Those counts include a deeper search, from new starts and with more moves of anions, for the surface with 1 Nb in place of its Sn atom, and 1 Cl adsorbed. Molecules' shapes and spins were searched with the learned potential OrbMol-v2. DFT relaxed the lowest one or few of each, and its own lowest is given. A lower form may exist."}, "known_errors": ["This sort of step hasn't been checked against measurements on surfaces.", "A search with twice the effort and another seed led DFT to a form of one of the changed surfaces over 0.1 eV lower in 11 of 46 repeated cases (by up to 1.33 eV). Those repeats were made without any deeper search. On halides, slabs with 1.5 to 2.1 times the atoms changed 12 cases' energies by 0.076 eV on average (2.1% of their mean size), and by at most 0.22. VASP, on the same structures and where it found the same total moments, changed 26 cases' energies by 0.035 eV on average (1.3% of their mean size), and by at most 0.18. A finer k-mesh changed 24 cases' energies by 0.007 eV on average (0.2% of their mean size), and by at most 0.08.", "With two or more ligands on the atom, one search alone can miss a far lower form. ", "Molecules and crystals passed our check of the changes between like cases, against measured or tabulated enthalpies, which include the vibrations that these energies lack. r²SCAN+rVV10's mean errors, with their shares of the enthalpies' mean size, were 0.17 eV (5%) for 19 sublimations of halides, 0.10 eV (9%) for 13 gaseous dimers and adducts, 0.31 eV (33%) for 9 gas reactions that each exchange two to four F for Cl (half of it from InF₃ alone) and 0.33 eV (35%) for 4 reactions that form gaseous acetylacetonates. In the first two groups its values mostly lie above the enthalpies. On r²SCAN+rVV10's structures the four shares were 4, 8, 50 and 52% in HSE06-D3(BJ); 11, 10, 39 and 46% in rev-vdW-DF2; 43, 42, 41 and 53% in RPBE; 4, 5, 35 and 24% in ωB97M-V.", "Energies are electronic ones, extrapolated to no smearing, with no zero-point, thermal or entropy terms and no spin–orbit coupling. They hold for this slab and coverage, and the slab's size wasn't varied for this case.", "These are differences between minima. No barrier was calculated, nor any decomposition of the ligands, and each gas is the one written molecule, though some would condense or form larger ones.", "A conversion counts from the free reagent and the bare surface, so it includes the binding of all that stays. The merely adsorbed reagent may lie far lower, so a negative value doesn't show that the oxide is etched."], "doubts": ["Binding on this face changes with the number of layers. On the bare slab, split water is bound about 0.1 eV (6%) more weakly than with five or six."], "values": [{"quantity": "energy of the conversion", "definition": "[the starting surface] + NbCl₅ → [the surface with 1 Nb in place of its Sn atom, and 1 Cl adsorbed] + SnCl₄", "eV": {"r²SCAN+rVV10": -1.95, "HSE06-D3(BJ)": -2.28, "rev-vdW-DF2": -1.92, "RPBE": -1.83, "ωB97M-V": -2.49}, "agreement": "The 4 methods with dispersion agree on the sign, and span 0.57 eV, or 29% of r²SCAN+rVV10's value. RPBE, without dispersion, has the same sign as r²SCAN+rVV10."}], "notes": ["In the converted surface, 1 of the surface's own O has changed site. That state's energy includes this, on which the methods can differ much."], "states": {"about": "All of these are r²SCAN+rVV10's, unless a key names another method. An atom's number is its place in the cell, and a bonded neighbour is any atom within about 1.3 times the sum of the covalent radii. A slab's gap and edges are those of the whole thin slab at its k-points, surface states and underside included, so they aren't the material's own. Where a molecule has no bound empty level, its LUMO is a state of its box. The dipole is the whole cell's, and is positive where its positive end is on top. Numbers differ from state to state. Positions are those of the reacting atom, its ligands and their bonded neighbours, or of the atoms around a vacancy, with the vacuum along +z.", "each": [{"state": "the starting surface", "formula": "Sn₄₈O₉₆", "bonded_neighbours_Å": {"Sn116": "O104 1.98, O127 2.05, O128 2.05, O134 2.05, O133 2.05"}, "bonds_that_tie_it_to_the_surface_Å": {"Sn116": [1.98, 2.05, 2.05, 2.05, 2.05]}, "bader_charges_e": {"Sn116": 2.53}, "gap_eV": {"r²SCAN+rVV10": 1.44, "HSE06-D3(BJ)": 2.43}, "band_edges_from_the_vacuum_eV": {"r²SCAN+rVV10": {"highest_filled": -7.84, "lowest_empty": -6.4}, "HSE06-D3(BJ)": {"highest_filled": -8.65, "lowest_empty": -6.22}}, "dipole_e_Å": -0.02, "positions_Å": "O104 12.41 4.58 15.33; Sn116 12.40 4.58 17.31; O127 10.38 4.69 17.60; O128 13.00 6.52 17.60; O133 11.81 2.64 17.60; O134 14.43 4.48 17.60"}, {"state": "NbCl₅", "formula": "NbCl₅", "bonded_neighbours_Å": {"Nb1": "Cl6 2.27, Cl4 2.27, Cl5 2.27, Cl2 2.32, Cl3 2.32"}, "bader_charges_e": {"Nb1": 2.41, "Cl6": -0.47}}, {"state": "the surface with 1 Nb in place of its Sn atom, and 1 Cl adsorbed", "formula": "NbSn₄₇O₉₆Cl", "other_starts_relaxed_by_dft_lie_higher_by_eV": [0.0, 0.0, 0.59, 0.66, 0.66, 0.74], "bonded_neighbours_Å": {"Nb144": "O126 1.69, O132 2.04, O133 2.04, O127 2.26, O142 2.26, O139 2.35, O104 2.54"}, "bonds_that_tie_it_to_the_surface_Å": {"Nb144": [2.04, 2.04, 2.26, 2.26, 2.35, 2.54]}, "ligands'_bonds_to_metal_atoms_Å": ["Cl: Cl145–Sn123 2.51, Cl145–Sn124 2.51"], "bader_charges_e": {"Nb144": 2.73, "Cl145": -0.56}, "gap_eV": {"r²SCAN+rVV10": 1.5, "HSE06-D3(BJ)": 2.5}, "band_edges_from_the_vacuum_eV": {"r²SCAN+rVV10": {"highest_filled": -7.82, "lowest_empty": -6.32}, "HSE06-D3(BJ)": {"highest_filled": -8.62, "lowest_empty": -6.12}}, "dipole_e_Å": 0.01, "positions_Å": "O104 12.43 4.54 15.42; Sn123 9.13 6.30 17.61; Sn124 11.91 8.25 17.61; O126 12.37 4.63 19.58; O127 12.99 6.50 17.58; O132 11.65 2.56 17.50; O133 14.57 4.60 17.50; O139 13.89 2.46 18.62; O142 10.40 4.69 17.58; Nb144 12.60 4.30 17.94; Cl145 10.44 7.39 19.46"}, {"state": "SnCl₄", "formula": "SnCl₄", "bonded_neighbours_Å": {"Sn1": "Cl5 2.30, Cl4 2.30, Cl2 2.30, Cl3 2.30"}, "bader_charges_e": {"Sn1": 2.08, "Cl2": -0.52, "Cl3": -0.52, "Cl4": -0.52, "Cl5": -0.52}, "homo_lumo_gap_eV": {"r²SCAN+rVV10": 4.75, "HSE06-D3(BJ)": 5.72}, "positions_Å": "Sn1 7.69 7.36 7.66; Cl2 6.17 6.39 6.24; Cl3 7.32 9.62 7.75; Cl4 7.46 6.47 9.76; Cl5 9.82 6.96 6.89"}]}, "run_times": ["r²SCAN+rVV10 relaxation in our DFT code, with the learned potential PET-MAD choosing the steps, 8 runs (144 to 145 atoms): 52 to 369 s each on 16 vCPUs (AMD EPYC, Intel Xeon).", "r²SCAN+rVV10 single point in our DFT code, with a search for lower electronic states, 8 runs (144 to 145 atoms): 75 to 273 s each on 16 vCPUs (AMD EPYC, Intel Xeon).", "search for low forms with the learned potential PET-MAD and D3(BJ), 4 runs (145 to 147 atoms): 1,788 to 4,250 s each on 16 vCPUs (AMD EPYC, Intel Xeon).", "search for low forms with the learned potential PET-MAD and D3(BJ) (144 atoms): 1,638 s on 32 vCPUs (Intel Xeon).", "rev-vdW-DF2 single point in our DFT code, with a search for lower electronic states, 2 runs (144 to 145 atoms): 55 to 114 s each on 16 vCPUs (AMD EPYC, Intel Xeon).", "RPBE single point in our DFT code, with a search for lower electronic states, 2 runs (144 to 145 atoms): 53 to 98 s each on 16 vCPUs (AMD EPYC).", "HSE06-D3(BJ) single point in our DFT code, with a search for lower electronic states (144 atoms): 14 s on one H200.", "ωB97M-V single point in our DFT code, with a search for lower electronic states (144 atoms): 31 s on one H200.", "search for a molecule's low forms with the learned potential OrbMol-v2, 2 runs (5 to 6 atoms): 13 to 24 s each on 8 vCPUs (AMD EPYC).", "r²SCAN+rVV10 relaxation of a molecule in our DFT code, with the learned potential OrbMol-v2 choosing the steps, 2 runs (5 to 6 atoms): 20 to 29 s each on 16 vCPUs (AMD EPYC).", "r²SCAN+rVV10 single point of a molecule in our DFT code, with a search for lower electronic states, 2 runs (5 to 6 atoms): 30 to 67 s each on 8 vCPUs (AMD EPYC).", "rev-vdW-DF2 single point of a molecule in our DFT code, with a search for lower electronic states, 2 runs (5 to 6 atoms): 20 to 49 s each on 8 vCPUs (AMD EPYC).", "RPBE single point of a molecule in our DFT code, with a search for lower electronic states, 2 runs (5 to 6 atoms): 12 to 21 s each on 8 vCPUs (AMD EPYC).", "HSE06-D3(BJ) single point of a molecule in our DFT code, with a search for lower electronic states, 2 runs (5 to 6 atoms): 11 to 12 s each on one H200.", "ωB97M-V single point of a molecule in our DFT code, with a search for lower electronic states, 2 runs (5 to 6 atoms): 11 to 22 s each on one H200.", "HSE06-D3(BJ) single point in our DFT code, with a search for lower electronic states (145 atoms): 18 s on one H100.", "ωB97M-V single point in our DFT code, with a search for lower electronic states (145 atoms): 44 s on one H100."]}